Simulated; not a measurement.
{"formula": "Sr4SnS5", "space_group": "I4", "property": "Seebeck coefficient against doping and temperature", "of": {"carriers": "holes"}, "method": {"name": "Boltzmann equation at a constant relaxation time, on HSE06's bands with spin–orbit coupling, as our own script fitted them to its levels and r²SCAN's", "program": "The DFT code and BoltzTraP2 26.3.1", "known_error": "In our only tests with gaps over 1 eV in r²SCAN, on three oxides and TiCoSb, whose gaps reach 2.2 eV, it fell short of all 14 measured coefficients, typically by a third."}, "notes": ["BoltzTraP2 interpolated the bands from 384 k-points that symmetry leaves distinct, and misses further points near the edges by about 1 meV.", "Each mass is that of one parabolic band with as many holes and the same conductivity or Seebeck coefficient.", "While one sign of carrier conducts, the coefficient depends on how the relaxation time changes with energy, and not on its length. The second set of values has scattering in proportion to the density of states, which in doped crystals missed measurements by more, nearly always falling short, and sometimes had the wrong sign.", "The highest power factor is sought among the dopings of 10¹⁷ to 10²¹ per cm³ that give the coefficient the carriers' own sign, and leave the Fermi level within 0.5 eV of the gap.", "Doping only moves the Fermi level in the static crystal's bands, which is crude at 10²¹ per cm³. Phonon drag and polarons are left out, and whether the crystal can be so doped or so heated isn't calculated.", "The remaining notes are on the crystal's structure and ground state.", "The gap in r²SCAN+rVV10 is typically 20 to 30% too narrow, by our tests."], "caution": "Some of these results are doubtful; see the notes after them.", "values": {"net_doping_per_cm3": [1e+18, 1e+19, 1e+20, 1e+21], "seebeck_coefficient_microvolt_per_K": {"300 K": [632, 433, 234, 34], "600 K": [671, 473, 273, 61], "900 K": [689, 490, 290, 76]}, "seebeck_coefficient_with_scattering_by_density_of_states_microvolt_per_K": {"300 K": [641, 442, 246, 55], "600 K": [691, 492, 293, 79], "900 K": [707, 508, 308, 89]}, "seebeck_coefficient_by_axis_microvolt_per_K": {"a": {"300 K": [612, 413, 210, -15], "600 K": [636, 437, 235, 17], "900 K": [657, 458, 258, 60]}, "c": {"300 K": [633, 434, 235, 35], "600 K": [672, 474, 274, 61], "900 K": [690, 491, 291, 77]}}, "conductivity_over_relaxation_time_1e18_per_ohm_m_s": {"300 K": [0.046, 0.46, 4.6, 39], "600 K": [0.042, 0.42, 4.2, 36], "900 K": [0.039, 0.39, 3.8, 32]}, "conductivity_over_relaxation_time_by_axis_1e18_per_ohm_m_s": {"a": {"300 K": [0.0026, 0.026, 0.25, 1.1], "600 K": [0.0019, 0.019, 0.18, 0.93], "900 K": [0.0015, 0.015, 0.14, 0.84]}, "c": {"300 K": [0.13, 1.3, 13, 110], "600 K": [0.12, 1.2, 12, 100], "900 K": [0.11, 1.1, 11, 95]}}, "fermi_level_below_the_valence_band_top_eV": {"300 K": [-0.14, -0.08, -0.01, 0.13], "600 K": [-0.31, -0.19, -0.07, 0.13], "900 K": [-0.5, -0.32, -0.13, 0.12]}, "conductivity_mass_in_electron_masses": {"300 K": [0.61, 0.61, 0.61, 0.73], "600 K": [0.66, 0.67, 0.67, 0.79], "900 K": [0.73, 0.73, 0.74, 0.88]}, "seebeck_mass_in_electron_masses": {"300 K": [2.9, 2.9, 2.8, 1.2], "600 K": [2.0, 2.0, 1.9, 1.0], "900 K": [1.5, 1.5, 1.5, 0.88]}, "highest_power_factor_over_relaxation_time_1e10_W_per_m_K2_s": {"300 K": 27, "600 K": 38, "900 K": 41}, "doping_at_that_power_factor_per_cm3": {"300 K": 2e+20, "600 K": 3e+20, "900 K": 3e+20}, "seebeck_coefficient_at_that_power_factor_microvolt_per_K": {"300 K": 180, "600 K": 187, "900 K": 191}, "gap_of_these_bands_eV": 2.56}, "structure": {"cell": {"a": 9.461, "c": 6.015}, "sites": [["Sr", "8c", 0.1014, 0.2993, 0], ["Sn", "2a", 0, 0, 0.4887], ["S", "2a", 0, 0, 0.0578], ["S", "8c", 0.0999, 0.3, 0.4983]], "relaxed_in": "r²SCAN+rVV10", "starting_structure": "a calculated one from the Alexandria database"}, "ground_state": {"method": "r²SCAN+rVV10", "program": "dft", "energy_above_hull_meV_per_atom": 24, "magnetic_order": "none"}, "notes_on_the_results": {"notes": ["The bands are r²SCAN's, corrected by a fit to HSE06's own levels at 36 k-points. Near the edges the fit misses a point that is left out of it by about 1 meV, on average.", "The bands have a gap of 2.56 eV, against a gap of 2.18 eV in r²SCAN with spin–orbit coupling.", "Within 0.3 eV of their top, the valence bands have maxima at the zone-boundary point k = (0.5, 0.5, 0.5) (one valley). Here k is in the reciprocal axes of the conventional cell. Valleys with a barrier of under 15 meV between them count as one.", "The values without an axis are for grains of all orientations side by side. It can conduct under 5% as well in the plane of a and b as it does at best, so the coefficient there is of little use."]}, "run_times": {"this_property": ["r²SCAN single point, 2 runs (10 atoms): 9 s (32 k-points) and 15 s (160 k-points) on 4 vCPUs (AMD EPYC).", "r²SCAN single point with band energies, 2 runs (10 atoms, 32 k-points): 16 s (bands at 46 k-points) and 20 s (bands at 39 k-points) on 4 vCPUs (AMD EPYC).", "r²SCAN+SOC single point with band energies, 5 runs (10 atoms, 32 k-points): from 10 s (bands at 6 k-points) to 50 s (bands at 146 k-points) on 16 vCPUs (AMD EPYC), summing to 2.6 min.", "Gaussian-process model of a hybrid's correction to the bands, 3 runs: 2 s each on 4 vCPUs (Intel Xeon), summing to 6 s.", "HSE06+SOC single point with band energies, 2 runs (10 atoms, 3×3×3 k-mesh, light settings): 95 s (bands at 18 k-points) and 1.9 min (bands at 12 k-points) on 16 vCPUs (AMD EPYC).", "BoltzTraP2, band interpolation and Boltzmann transport (10 atoms, 10 bands, 384 irreducible k-points): 4 s on 4 vCPUs (Intel Xeon).", "BoltzTraP2, band interpolation and search for valleys (10 atoms, 10 bands, 384 irreducible k-points): 3 s on 4 vCPUs (Intel Xeon).", "Together these used 1.7 vCPU-hours."]}}